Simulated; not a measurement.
{"formula": "RbGdCdSe3", "space_group": "Cmcm", "property": "relaxed structure and formation energy", "method": {"name": "r²SCAN+rVV10", "program": "dft"}, "notes": ["A learned potential took the relaxation's first steps, and DFT finished it. No distortion of lower symmetry was looked for, except any that an order of spins or orbitals brings, so the crystal may be unstable against one.", "The hull is built from a list of measured and predicted phases of these elements, in the same method. Most of those were relaxed by a learned potential and then loosely by DFT, which in a few left the potential's cell as it was.", "A label such as Se1 counts that element's sites, in the structure's order.", "The formation energy is relative to bcc Rb, ferromagnetic hcp Gd, hcp Cd and trigonal Se.", "Our list of phases has no other structure of this formula, so none was compared.", "Its gap is called direct or indirect in the zone of the magnetic cell, which is twice as large as the crystal's primitive cell and folds its bands.", "The gap in r²SCAN+rVV10 is typically 20 to 30% too narrow, by our tests.", "r²SCAN+rVV10 can choose the wrong magnetic order, or give one to a crystal that really has none."], "structure": {"cell": {"a": 4.268, "b": 15.063, "c": 11.124}, "sites": [["Rb", "4c", 0, 0.2549, 0.25], ["Gd", "4a", 0, 0, 0], ["Cd", "4c", 0, 0.5405, 0.25], ["Se", "4c", 0, 0.9335, 0.25], ["Se", "8f", 0, 0.3726, 0.5489]], "relaxed_in": "r²SCAN+rVV10", "before_relaxation": {"source": "a calculated one, made by putting other elements into a structure from the Materials Project or the Crystallography Open Database and relaxing it with the learned potential PET-OMat", "space_group": "Cmcm", "cell": {"a": 4.336, "b": 15.67, "c": 11.255}, "sites": [["Rb", "4c", 0, 0.2536, 0.25], ["Gd", "4a", 0, 0, 0], ["Cd", "4c", 0, 0.5365, 0.25], ["Se", "4c", 0, 0.9332, 0.25], ["Se", "8f", 0, 0.3784, 0.5497]]}}, "values": {"formation_energy_eV_per_atom": -1.564, "energy_above_hull_meV_per_atom": 17, "cohesive_energy_eV_per_atom": 3.99, "band_gap_eV": 2.53, "gap_is_direct": false, "least_direct_gap_eV": 2.55, "density_g_per_cm3": 5.5, "volume_Å3_per_atom": 29.8, "magnetic_order": "antiferromagnetic", "kind_of_order_is_decided_in_this_method": true, "net_moment_μB_per_formula_unit": 0.0, "dimensions_of_bonding": 3, "is_polar": false, "nearest_neighbours_Å": {"Cd–Se": 2.59, "Gd–Se": 2.92, "Rb–Se": 3.43}, "neighbours": {"Rb": "8 Se (2 at 3.43, 4 at 3.64 and 2 at 3.77 Å)", "Gd": "6 Se (4 at 2.92 and 2 at 2.96 Å) [GdSe₆ octahedron, angles 86 to 94°]", "Cd": "4 Se (2 at 2.59 and 2 at 2.67 Å) [CdSe₄ tetrahedron, angles 106 to 119°]", "Se1": "2 Cd at 2.67 Å (106° apart), 2 Gd at 2.96 Å and 2 Rb at 3.43 Å", "Se2": "1 Cd at 2.59 Å, 2 Gd at 2.92 Å and 3 Rb (2 at 3.64 and 1 at 3.77 Å)"}, "shortest_distances_of_other_pairs_Å": {"Gd–Cd": 3.56, "Rb–Cd": 3.87}, "lowest_mixture_of_other_formulas": [{"formula": "RbGdSe2", "space_group": "R-3m", "share_of_atoms": 0.667, "formation_energy_eV_per_atom": -2.008, "structure_is_from": "the Materials Project"}, {"formula": "CdSe", "space_group": "P6_3mc", "share_of_atoms": 0.333, "formation_energy_eV_per_atom": -0.726, "structure_is_from": "the Materials Project"}], "energy_above_that_mixture_meV_per_atom": 17}, "notes_on_the_results": {"notes": ["Through its 6 Se, Gd shares edges with 2 Gd and 4 Cd, and corners with 2 Gd (Gd–Se–Gd 140°). Through its 4 Se, Cd shares edges with 4 Gd, and corners with 2 Cd (Cd–Se–Cd 106°). That count leaves out Rb."], "on_the_method": {"known_error": "On compounds with a large volume per atom in our tests, it missed measured formation enthalpies by 0.06 eV per atom and volumes by 1.7% on average. Its competing phases and elements may have used any of our builds. Put on one zero, their energies agreed within 0.13 meV per atom in nine of ten, but about one magnetic run in fifty ended in another state."}}, "run_times": {"relaxation_and_ground_state": ["r²SCAN+rVV10 single point, 10 runs (spin-polarised): from 11 s (12 atoms, 24 k-points, light settings) to 74 s (24 atoms, 72 k-points) on 4 vCPUs, summing to 5.8 min.", "r²SCAN+rVV10 single point, 5 runs (24 atoms, spin-polarised, light settings): from 7 s (12 k-points) to 23 s (24 k-points) on 16 vCPUs, summing to 82 s.", "r²SCAN+rVV10 relaxation (12 atoms, 24 k-points, spin-polarised, 6 steps): 42 s on 4 vCPUs (AMD EPYC).", "r²SCAN+rVV10 single point with band energies (24 atoms, 72 k-points, bands at 68 k-points, spin-polarised): 5 s on one H100 GPU.", "r²SCAN+rVV10 single point with band energies (24 atoms, 72 k-points, bands at 30 k-points, spin-polarised): 33 s on 16 vCPUs (AMD EPYC).", "Together these used 57 vCPU-minutes and 5 s of an H100."]}}